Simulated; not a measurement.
{"formula": "Sm3NiSi2", "space_group": "Pnma", "property": "magnetic moments under pressure", "method": {"name": "r²SCAN, from cells of slightly less and more volume with the shape and atoms relaxed, at 0 K", "program": "our DFT code", "known_error": "In our tests of r²SCAN on three strongly magnetic metals, the net moment's fall with pressure was within 12% of the measured one in two of them, but three times too small in YFe₂, and in 29 crystals whose d ln m/d ln V was 1 or more, another meta-GGA found no magnetic order in half, and typically differed by a factor of two in the rest; none of those tests used our PAW files with 4f in the core."}, "notes": ["The remaining notes are on the crystal's structure and ground state.", "Sm is calculated as trivalent, with its 4f electrons held in the core, so their moment and levels are left out. Its PAW file is pslibrary's, regenerated with an added f projector that was set by agreement with VASP."], "caution": "The crystal's structure or ground state is in some doubt; see the notes after the results.", "structure": {"cell": {"a": 11.538, "b": 4.178, "c": 11.544}, "sites": [["Sm", "4c", 0.061, 0.25, 0.1256], ["Sm", "4c", 0.2131, 0.25, 0.8039], ["Sm", "4c", 0.3831, 0.25, 0.0576], ["Ni", "4c", 0.1289, 0.25, 0.3654], ["Si", "4c", 0.3008, 0.25, 0.4915], ["Si", "4c", 0.4711, 0.25, 0.814]], "relaxed_in": "r²SCAN", "starting_structure": "a calculated one from the Materials Project"}, "values": {"log_moment_slope_with_log_volume": 0.08, "hydrostatic_bulk_modulus_GPa": 74.6}, "ground_state": {"method": "r²SCAN", "program": "our DFT code", "energy_above_hull_meV_per_atom": 0, "magnetic_order_without_4f_moments": "ferromagnetic", "kind_of_order_is_decided_in_this_method": false}, "notes_on_the_results": {"notes": ["With 2% less and more volume (steps of 0.02 in ln V), and the shape and atoms relaxed, in the same magnetic order, the pressure changes by +1.55 and −1.44 GPa, which is a bulk modulus of 74.6 GPa. Each 1% of volume changes a by 0.29%, b by 0.23% and c by 0.48%.", "The integral of the spin density's size, which is 0.18 μB per atom, changes by −0.15% when squeezed and by +0.19% when stretched, so d ln m/d ln V is 0.08. The net moment changes by −0.005 and +0.003 μB per formula unit.", "The remaining notes are on the crystal's structure and ground state.", "The magnetic order is undecided, since a rougher run with opposed spins, which are slight within the atomic spheres, ended near or below parallel spins and wasn't followed up. DFT often gives a metal weak moments, outside its 4f shells, that the real one lacks, so this one's may not be real. In the real crystal, ordered 4f spins can induce such weak moments, and set their order."]}, "run_times": {"this_property": ["Our DFT code, r²SCAN relaxation in a fixed cell, 8 runs (24 atoms, 144 k-points, spin-polarised): from 72 s (2 steps) to 3.5 min (4 steps) on 16 vCPUs, summing to 16 min."]}}